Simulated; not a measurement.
{"formula": "Pd4Cu5Ge", "space_group": "P-1", "property": "relaxed structure and formation energy", "method": {"name": "r²SCAN", "program": "dft", "known_error": "On alloys and other crystals with few anions or none in our tests, it missed measured formation enthalpies by 0.05 eV per atom and volumes by 1.5% on average. Its competing phases and elements may have used any of our builds. Put on one zero, their energies agreed within 0.13 meV per atom in nine of ten, but about one magnetic run in fifty ended in another state."}, "notes": ["A learned potential took the relaxation's first steps, and DFT finished it. No distortion of lower symmetry was looked for, except any that an order of spins or orbitals brings, so the crystal may be unstable against one.", "The hull is built from a list of measured and predicted phases of these elements, in the same method. Most of those were relaxed by a learned potential and then loosely by DFT, which in a few left the potential's cell as it was.", "In our tests the cohesive energies of 22 transition metals missed by 0.4 eV per atom on average, and a compound carries its elements' errors in proportion.", "The states at the Fermi level are averaged over about 0.1 eV.", "A label such as Pd1 counts that element's sites, in the structure's order.", "The formation energy is relative to fcc Pd (ferromagnetic in r²SCAN, unlike the real metal; the moments lower that metal by about 10 meV per Pd atom), fcc Cu and diamond Ge.", "Our list of phases has no other structure of this formula, so none was compared."], "structure": {"cell": {"a": 4.412, "b": 5.277, "c": 6.106, "alpha": 75.97, "beta": 74.07, "gamma": 79.79}, "sites": [["Pd", "2i", 0.1824, 0.7895, 0.6151], ["Pd", "2i", 0.3761, 0.6008, 0.1988], ["Cu", "1a", 0, 0, 0], ["Cu", "2i", 0.219, 0.2827, 0.6011], ["Cu", "2i", 0.4117, 0.0831, 0.2009], ["Ge", "1c", 0, 0.5, 0]], "relaxed_in": "r²SCAN", "before_relaxation": {"source": "a calculated one from the Alexandria database", "space_group": "P-1", "cell": {"a": 4.484, "b": 5.343, "c": 6.161, "alpha": 76.07, "beta": 74.31, "gamma": 79.24}, "sites": [["Pd", "2i", 0.1819, 0.789, 0.6154], ["Pd", "2i", 0.3755, 0.601, 0.1986], ["Cu", "1a", 0, 0, 0], ["Cu", "2i", 0.2197, 0.2825, 0.6001], ["Cu", "2i", 0.4121, 0.0832, 0.2011], ["Ge", "1c", 0, 0.5, 0]]}}, "values": {"formation_energy_eV_per_atom": -0.207, "energy_above_hull_meV_per_atom": 28, "cohesive_energy_eV_per_atom": 4.18, "band_gap_eV": 0.0, "states_at_fermi_level_per_eV_per_atom": 0.27, "unenhanced_sommerfeld_coefficient_mJ_per_K2_per_mol_of_atoms": 0.64, "density_g_per_cm3": 10.29, "volume_Å3_per_atom": 13.17, "magnetic_order": "none", "dimensions_of_bonding": 3, "is_polar": false, "nearest_neighbours_Å": {"Pd–Ge": 2.48, "Cu–Cu": 2.56}, "neighbours": {"Pd1": "1 Ge at 2.48 Å, 8 Cu at 2.59 to 2.70 Å and 3 Pd (1 at 2.81, 1 at 2.82 and 1 at 2.83 Å) [cuboctahedron]", "Pd2": "2 Ge at 2.50 and 2.70 Å, 7 Cu at 2.58 to 2.71 Å and 3 Pd (1 at 2.76, 1 at 2.81 and 1 at 2.83 Å) [cuboctahedron]", "Cu1": "6 Cu (4 at 2.56 and 2 at 2.60 Å), 2 Ge at 2.64 Å and 4 Pd at 2.70 Å [cuboctahedron]", "Cu2": "4 Cu at 2.56 to 2.98 Å, 7 Pd (5 at 2.61, 1 at 2.65 and 1 at 2.67 Å) and 1 Ge at 2.80 Å [cuboctahedron]", "Cu3": "5 Cu at 2.56 to 2.76 Å, 6 Pd at 2.58 to 2.71 Å and 1 Ge at 2.85 Å [cuboctahedron]", "Ge": "6 Pd (2 at 2.48, 2 at 2.50 and 2 at 2.70 Å) and 6 Cu (2 at 2.64, 2 at 2.80 and 2 at 2.85 Å) [cuboctahedron]"}, "lowest_mixture_of_other_formulas": [{"formula": "PdCu3", "space_group": "P4/mmm", "share_of_atoms": 0.571, "formation_energy_eV_per_atom": -0.102, "structure_is_from": "the Materials Project"}, {"formula": "Pd2Ge", "space_group": "P-62m", "share_of_atoms": 0.257, "formation_energy_eV_per_atom": -0.522, "structure_is_from": "the Materials Project"}, {"formula": "Pd6Cu5Ge", "space_group": "Cmmm", "share_of_atoms": 0.171, "formation_energy_eV_per_atom": -0.249, "structure_is_from": "OQMD"}], "energy_above_that_mixture_meV_per_atom": 28}, "notes_on_the_results": {"notes": ["The relaxed crystal is itself among the listed phases, one from Alexandria.", "No lower state came from starting with parallel spins."]}, "run_times": {"relaxation_and_ground_state": ["The learned potential PET-MAD, first guess at the structure, which DFT may not use (10 atoms): 9 s on 4 vCPUs (AMD EPYC).", "r²SCAN single point, 4 runs (10 atoms): from 11 s (72 k-points, spin-polarised) to 61 s (240 k-points, spin-polarised, light settings) on 4 vCPUs, summing to 1.9 min.", "r²SCAN single point (10 atoms, 672 k-points): 14 s on 16 vCPUs (AMD EPYC).", "r²SCAN relaxation (10 atoms, 294 k-points, 7 steps): 4 s on one H100 GPU.", "r²SCAN single point with band energies (10 atoms, 378 k-points, bands at 894 k-points): 4 s on one H100 GPU.", "Together these used 12 vCPU-minutes and 8 s of an H100."]}}